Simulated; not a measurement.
{"formula": "Rb3BiCd2O6", "space_group": "C2/m", "property": "band gap", "method": {"name": "HSE06, without phonons or spin–orbit coupling, but for the values that name the coupling", "program": "dft", "known_error": "In our tests on 31 oxides and halides of Zn, Cd, Ga, In, Ge, Sn or Sb, HSE06's gap was nearly always narrower than the measured one, by 0.55 eV on average."}, "notes": ["HSE06's band edges were sought on its k-mesh, at points where the ground state's bands lie at or near their edges, and where its own levels pointed to a narrower gap. So a place that symmetry doesn't fix is usually taken from those bands, and is only rough.", "The change that spin–orbit coupling makes to the gap is from HSE06 made self-consistent with it.", "Coordinates of k are in the reciprocal axes of the conventional cell."], "structure": {"cell": {"a": 5.947, "b": 10.321, "c": 6.687, "beta": 107.04}, "sites": [["Rb", "2a", 0, 0, 0], ["Rb", "4g", 0, 0.3252, 0], ["Bi", "2d", 0, 0.5, 0.5], ["Cd", "4h", 0, 0.1661, 0.5], ["O", "4i", 0.2581, 0, 0.6851], ["O", "8j", 0.2135, 0.3478, 0.6797]], "relaxed_in": "r²SCAN", "starting_structure": "a calculated one from the Alexandria database"}, "values": {"band_gap_eV": 2.49, "gap_type": "indirect", "valence_top_at": "near k = (0.63, 0, 0.03)", "conduction_bottom_at": "Γ", "least_direct_gap_eV": 2.64, "least_direct_gap_at": "Γ", "band_gap_with_spin_orbit_eV": 2.51, "least_direct_gap_with_spin_orbit_eV": 2.66}, "ground_state": {"method": "r²SCAN", "program": "dft", "energy_above_hull_meV_per_atom": 0, "band_gap_eV": 1.57, "band_gap_with_spin_orbit_eV": 1.6, "magnetic_order": "none"}, "run_times": {"this_property": ["HSE06 single point with band energies, 2 runs (12 atoms): 11 s (3×3×3 k-mesh, bands at 1 k-point) and 15 s (48 k-points, bands at 4 k-points) on 16 vCPUs (AMD EPYC).", "HSE06+SOC single point with band energies (12 atoms, 3×3×3 k-mesh, bands at 1 k-point): 53 s on 16 vCPUs (AMD EPYC).", "Together these used 21 vCPU-minutes."]}}